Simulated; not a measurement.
{"case": "B in place of Si at the interface of NiSi(212) on Si(001)", "method": "The results below are calculated by density functional theory, and not measured. Each follows the name of its functional. The learned potential PET-MAD relaxed 280 starting structures. From its lowest and displacements of the best, r²SCAN in our DFT code (PAW, 500 eV, Gaussian smearing of 0.1 eV) relaxed 34 to 0.02 eV/Å on a shifted 3×3 k-mesh, and gave the listed sites' values on 6×6. The slab has a dipole correction. Its two ends are held, at the distance that PET-MAD's relaxation or else the clean cell gave, unless r²SCAN's stress across it was over 0.3 GPa and so reset that. HSE06, also in our DFT code, ran on the whole cell at r²SCAN's structures. Its value is its difference from r²SCAN on 4×4, added to r²SCAN's. Taking that on 3×3 instead moves the energies and shifts that are given by up to 0.01 eV. For 4 of HSE06's sites our DFT code warned that a state with a gap or unpaired electrons might lie lower, which wasn't pursued. Band edges are the bulk crystal's in the same functional, placed in the cell by the potential at its atoms. For the lower density, only each region's lowest site, and any undistorted rival of a distorted one, were relaxed again by r²SCAN in a wider cell, with spin where they had it and values on 3×3. The meshes leave a change of under about 0.03 eV between the densities unresolved. A site has spin only where a moment is given. Nothing has spin–orbit coupling.", "check_against_measurements": "This method failed its check against measurements: r²SCAN missed 14 segregation and partition energies at silicides and germanides by 0.46 eV (root mean square), against 0.28 eV for guessing zero, though nearly all of those rest on one study each and about half weren't at equilibrium. Its shifts at the lowest site missed 22 measured changes in the effective barrier, mostly at unknown densities of dopant, by 0.26 eV, against 0.29 eV for guessing no change, and had the right sign for only 11 of the 15 that were 0.1 eV or more. No measurement tested the segregation energy from the semiconductor's interior, which site is lowest, the barriers themselves, or any value in HSE06 or at the lower density.", "numerical_checks": "In 24 cases at contacts, r²SCAN single points in VASP came within 0.08 eV of our DFT code's for one segregation energy each and any shift, and a finer k-mesh moved those by up to 0.04 eV. A longer search found no lower site for that energy but for a form of Se in Si that only a dense sheet can take. A slab thinner by a fifth moved four dopants' energies at one contact by up to 0.07 eV from the semiconductor's interior and 0.13 eV from the metal's.", "limits": "This is one ordered interface at 0 K, with one dopant atom in each cell. It has no steps, dislocations, vacancies, clusters or second phases, which can dominate a real sample, and nothing tests whether so much of the dopant would dissolve.", "interface": "Calculated figures here are r²SCAN's, unless another method is named. NiSi (MnP type, space group Pnma, with a = 5.11, b = 3.35 and c = 5.57 Å before straining) is laid with its (212) face on Si(001), and its [−1 0 1] direction along the semiconductor's [1 −1 0]. The semiconductor has r²SCAN's own lattice, and the contact is strained to fit it, by +2.0% along that direction and +0.2% across it, with a shear strain of 2.2%. That leaves it under a mean tension of 3.0 GPa, which a relaxed film lacks. That stress lowers a dopant's energy inside the contact by about 0.09 eV for each 5 Å³ that it adds, and does the opposite for one that shrinks the crystal. This orientation was picked because it fits a small cell, and needn't be the one in which a real film grows. The Si ends in a plane of 3 Si (a whole one has 4), with 1 bond between those atoms. The next plane has 1 Ni, and the one over it 4 Ni and 4 Si. At the interface, 1 Ni lies off the contact's own sites, and is counted with it. The bonds from the semiconductor to the contact, up to 1.2 times the sum of the covalent radii, are 10 Si–Ni of 2.25 to 2.44 Å and 2 Si–Si of 2.50 to 2.63 Å. The slab has 29 Å of the semiconductor under 17 Å of the contact. The contact's far face is held on the strained crystal's sites, and is bare. Hydrogen closes every bond of the semiconductor's far face. The learned potential PET-MAD searched over where each crystal ends and how the two lie, with single atoms of Ni and Si added or removed, and r²SCAN relaxed 10 of its lowest structures. The lowest of those was taken. Short anneals with that potential then found no lower arrangement of the same atoms. The search may have missed a lower structure, and kept only abrupt ones, so any mixing or further reaction of the two crystals is left out. The structure wasn't compared with a measured one.", "definitions": "The segregation energy is that of the cell with B on the lowest site found at the interface, less that with it on the lowest found in one side's interior, both in place of Si. It is negative where the dopant prefers the interface, which reaches from about 3.4 Å under the boundary to 3.8 Å over it. The boundary is the height at which Si, below, meets NiSi. The energies in sites count from that lowest site at the interface. Every cell is neutral and has one dopant, so in an interior too the dopants form a sheet. Its carriers can pass to the other side, 1 to 2 nm away, so that reference isn't a bulk crystal's at a set Fermi level. The shift is the doped cell's barrier for electrons less the clean cell's, from the electrostatic potential at the deep atoms of each side, so that it includes any band bending in the first 1 to 2 nm. The barrier for holes changes by as much the other way. A barrier lies between the Fermi level and a band edge of bulk Si, and is negative where the Fermi level is in that band. B was also tried in place of Ni or as an interstitial, with DFT only where the potential put that near the lowest. Sites that replace different atoms are compared at the chemical potentials that the crystals Si and NiSi set.", "warnings": ["In r²SCAN the fit leaves NiSi under a mean tension of 3.0 GPa, which can move a misfitting dopant's energy there by tenths of an eV from a relaxed film's.", "Some of these results are doubtful; see the notes after them."], "dopant_density_in_1e14_per_cm2": 1.69, "segregation_energy_eV": {"from the interior of Si": {"r2SCAN": -0.46, "HSE06": -0.66}, "from the interior of NiSi": {"r2SCAN": -0.92, "HSE06": -1.11}}, "electron_barrier_shift_eV": {"r2SCAN": 0.17, "HSE06": 0.2}, "lowest_site_at_the_interface": {"relaxed_in": "r2SCAN", "place": "the second atomic layer of Si", "sort": "in place of Si", "height_over_the_boundary_A": -1.5, "neighbours": "4 Si at 2.05 to 2.12 Å", "replaces_atom": 80}, "partition_energy_eV": {"inside NiSi less inside Si": {"r2SCAN": 0.46, "HSE06": 0.45}}, "barriers_eV": {"r2SCAN": {"clean": {"for electrons": 0.57, "for holes": 0.21}, "doped": {"for electrons": 0.74, "for holes": 0.04}}, "HSE06": {"clean": {"for electrons": 0.75, "for holes": 0.4}, "doped": {"for electrons": 0.95, "for holes": 0.2}}}, "at_a_lower_density_in_r2SCAN": {"dopant_density_in_1e14_per_cm2": 0.56, "segregation_energy_eV": {"from the interior of Si": -0.39, "from the interior of NiSi": -0.92}, "electron_barrier_shift_eV": 0.06, "neighbours_at_the_interface": "4 Si at 2.04 to 2.14 Å"}, "sites": [{"relaxed_in": "r2SCAN", "place": "the interior of Si", "sort": "in place of Si", "height_over_the_boundary_A": -15.0, "neighbours": "4 Si at 2.08 to 2.09 Å", "replaces_atom": 43, "counts_as_the_interface": false, "energy_eV": {"r2SCAN": 0.46, "HSE06": 0.66}, "raises_the_upper_ends_levels_against_the_lowers_by_eV": {"r2SCAN": -0.27}}, {"relaxed_in": "r2SCAN", "place": "the seventh atomic layer of Si", "sort": "in place of Si", "height_over_the_boundary_A": -8.2, "neighbours": "4 Si at 2.07 to 2.09 Å", "replaces_atom": 66, "counts_as_the_interface": false, "energy_eV": {"r2SCAN": 0.37}, "raises_the_upper_ends_levels_against_the_lowers_by_eV": {"r2SCAN": -0.2}}, {"relaxed_in": "r2SCAN", "place": "the third atomic layer of Si", "sort": "in place of Si", "height_over_the_boundary_A": -2.8, "neighbours": "4 Si at 2.05 to 2.11 Å", "replaces_atom": 93, "counts_as_the_interface": true, "energy_eV": {"r2SCAN": 0.07}, "electron_barrier_shift_eV": {"r2SCAN": 0.23}}, {"relaxed_in": "r2SCAN", "place": "the third atomic layer of Si", "sort": "in place of Si", "height_over_the_boundary_A": -2.8, "neighbours": "4 Si at 2.05 to 2.10 Å", "replaces_atom": 88, "counts_as_the_interface": true, "energy_eV": {"r2SCAN": 0.01, "HSE06": 0.05}, "electron_barrier_shift_eV": {"r2SCAN": 0.23, "HSE06": 0.4}}, {"relaxed_in": "r2SCAN", "place": "the second atomic layer of Si", "sort": "in place of Si", "height_over_the_boundary_A": -1.5, "neighbours": "4 Si at 2.05 to 2.12 Å", "replaces_atom": 80, "counts_as_the_interface": true, "energy_eV": {"r2SCAN": 0.0, "HSE06": 0.0}, "electron_barrier_shift_eV": {"r2SCAN": 0.17, "HSE06": 0.2}}, {"relaxed_in": "r2SCAN", "place": "the second atomic layer of Si", "sort": "in place of Si", "height_over_the_boundary_A": -1.4, "neighbours": "4 Si at 2.06 to 2.12 Å", "replaces_atom": 94, "counts_as_the_interface": true, "energy_eV": {"r2SCAN": 0.2}, "electron_barrier_shift_eV": {"r2SCAN": 0.19}}, {"relaxed_in": "r2SCAN", "place": "the first atomic layer of Si", "sort": "in place of Si", "height_over_the_boundary_A": -0.2, "neighbours": "3 Si at 2.05 to 2.21 Å and 2 Ni at 2.07 to 2.19 Å", "replaces_atom": 90, "counts_as_the_interface": true, "energy_eV": {"r2SCAN": 0.38}, "electron_barrier_shift_eV": {"r2SCAN": 0.11}}, {"relaxed_in": "r2SCAN", "place": "the interior of NiSi", "sort": "in place of Si", "height_over_the_boundary_A": 7.9, "neighbours": "5 Ni at 2.06 to 2.28 Å", "replaces_atom": 136, "counts_as_the_interface": false, "energy_eV": {"r2SCAN": 0.92, "HSE06": 1.11}}, {"relaxed_in": "r2SCAN", "place": "the interior of NiSi", "sort": "in place of Si", "height_over_the_boundary_A": 9.5, "neighbours": "6 Ni at 2.06 to 2.39 Å", "replaces_atom": 144, "counts_as_the_interface": false, "energy_eV": {"r2SCAN": 0.92}}], "change_in_an_electrons_potential_energy": {"about": "In r²SCAN, with the dopant on that lowest site: the median over the other atoms in slices of 4 Å, against the deep atoms of Si.", "height_over_the_boundary_A": [-29, -26, -22, -18, -14, -10, -5, -2, 2, 6, 10, 14, 16], "eV": [0.0, 0.0, 0.0, 0.0, 0.0, 0.01, 0.03, -0.08, -0.18, -0.18, -0.17, -0.17, -0.17]}, "structures": {"about": "Cartesian positions in Å, both relaxed in r²SCAN. The doped one has the lowest site at the interface, and began from PET-MAD's relaxed structure. Atoms count from 1.", "cell": [[-7.6993, 0.0, 0.0], [-3.8496, -7.6993, 0.0], [0.0, 0.0, 59.5363]], "boundary_z": 36.39, "held_atoms": [1, 2, 9, 10, 17, 18, 25, 26, 33, 34, 35, 36, 37, 38, 39, 40, 161, 164, 165, 166, 169, 170, 171, 172, 173, 174, 175, 176], "clean": ["Si -7.377 -7.694 7.873", "Si -7.724 -5.769 9.159", "Si -1.946 -1.920 10.518", "Si -5.757 -7.696 11.877", "Si -7.681 -3.847 13.237", "Si -7.682 -1.923 14.598", "Si -5.757 -5.773 15.958", "Si -5.755 -3.849 17.320", "Si -11.227 -7.695 7.873", "Si -3.875 -5.770 9.158", "Si -5.796 -1.920 10.518", "Si -9.607 -7.695 11.877", "Si -3.832 -3.847 13.237", "Si -3.833 -1.923 14.598", "Si -9.607 -5.773 15.959", "Si -9.605 -3.849 17.320", "Si -3.527 -3.844 7.874", "Si -3.876 -1.919 9.159", "Si -9.645 -5.771 10.518", "Si -9.607 -3.846 11.877", "Si -7.681 -7.697 13.238", "Si -7.682 -5.772 14.598", "Si -1.907 -1.924 15.959", "Si -5.755 -7.698 17.319", "Si -7.377 -3.844 7.873", "Si -7.725 -1.919 9.159", "Si -5.795 -5.770 10.518", "Si -5.757 -3.846 11.877", "Si -11.531 -7.697 13.238", "Si -3.833 -5.772 14.598", "Si -5.757 -1.924 15.959", "Si -9.605 -7.698 17.319", "H -5.904 -7.695 7.668", "H -7.946 -7.692 6.501", "H -9.753 -7.694 7.671", "H -4.094 -7.695 6.500", "H -4.093 -3.845 6.500", "H -2.054 -3.844 7.674", "H -5.904 -3.844 7.670", "H -7.947 -3.843 6.502", "Si -11.530 -7.699 18.680", "Si -3.829 -5.776 20.042", "Si -5.753 -1.924 21.401", "Si -9.601 -7.703 22.767", "Si -3.828 -3.851 24.120", "Si -3.823 -1.931 25.486", "Si -9.600 -5.771 26.834", "Si -9.601 -3.866 28.220", "Si -7.690 -7.689 29.552", "Si -7.680 -7.699 18.680", "Si -7.679 -5.776 20.042", "Si -1.903 -1.926 21.402", "Si -5.751 -7.702 22.764", "Si -7.676 -3.851 24.122", "Si -7.679 -1.932 25.491", "Si -5.747 -5.774 26.849", "Si -5.742 -3.851 28.215", "Si -11.513 -7.702 29.552", "Si -7.680 -3.850 18.682", "Si -7.678 -1.925 20.040", "Si -5.753 -5.776 21.403", "Si -5.752 -3.849 22.760", "Si -11.527 -7.705 24.128", "Si -3.828 -5.774 25.480", "Si -5.748 -1.931 26.844", "Si -9.601 -7.695 28.184", "Si -3.824 -3.864 29.592", "Si -3.830 -3.850 18.681", "Si -3.828 -1.925 20.041", "Si -9.603 -5.778 21.404", "Si -9.601 -3.852 22.761", "Si -7.674 -7.702 24.127", "Si -7.671 -5.774 25.483", "Si -1.904 -1.935 26.858", "Si -5.752 -7.701 28.208", "Si -7.667 -3.858 29.573", "Si -7.673 -5.781 30.939", "Si -1.893 -1.842 32.259", "Si -1.921 -0.033 33.807", "Si -7.725 -3.847 34.862", "Si -7.108 -1.966 36.238", "Si -3.838 -5.808 30.947", "Si -5.738 -1.946 32.276", "Si -5.728 -0.011 33.618", "Si -3.830 -3.608 34.994", "Si -3.823 -1.906 30.912", "Si -9.602 -5.762 32.290", "Si -1.951 -3.760 33.565", "Si -3.908 -0.290 35.123", "Si -8.212 -5.750 36.138", "Si -7.661 -1.921 30.914", "Si -5.762 -5.854 32.329", "Si -5.729 -3.911 33.626", "Si -11.432 -7.674 35.041", "Si -10.569 -6.046 36.576", "Ni -6.897 -5.367 38.033", "Ni -3.077 -3.878 37.142", "Ni -7.942 -7.591 37.491", "Ni -8.204 -1.398 38.311", "Si -5.873 -1.203 38.273", "Si -8.507 -3.631 37.724", "Si -5.280 -4.060 37.338", "Si -2.670 -1.709 37.620", "Ni -2.820 -0.669 39.616", "Ni -10.648 -6.893 38.771", "Ni -4.331 -2.768 39.102", "Ni -8.155 -4.220 39.983", "Si -5.847 -4.345 39.821", "Si -8.397 -6.486 39.433", "Si -5.206 -6.786 38.836", "Si -2.708 -4.663 39.238", "Ni -2.733 -3.526 41.203", "Ni -6.566 -2.107 40.350", "Ni -4.191 -5.724 40.759", "Ni -8.012 -7.115 41.625", "Si -5.729 -7.259 41.431", "Si -4.363 -1.663 41.088", "Si -1.151 -1.999 40.525", "Si -10.225 -7.557 40.921", "Ni -6.477 -4.987 41.985", "Ni -7.895 -0.906 42.393", "Si -8.768 -4.878 42.161", "Si -6.260 -2.751 42.542", "Ni -4.678 -2.037 36.473", "Ni -10.320 -6.427 42.876", "Ni -4.034 -2.349 43.256", "Si -1.755 -2.447 43.057", "Si -4.245 -4.582 42.702", "Ni -6.358 -1.612 44.496", "Ni -2.521 -0.196 43.626", "Ni -7.794 -3.798 44.019", "Ni -3.928 -5.229 44.879", "Si -9.342 -5.340 44.708", "Si -4.144 -7.473 44.362", "Si -4.798 -0.085 43.807", "Si -6.154 -5.657 44.156", "Ni -6.238 -4.529 46.114", "Ni -2.401 -3.083 45.249", "Ni -7.674 -6.712 45.652", "Ni -7.664 -0.444 46.541", "Si -5.388 -0.549 46.372", "Si -7.871 -2.681 45.988", "Si -4.686 -2.970 45.441", "Si -2.190 -0.852 45.811", "Ni -6.103 -7.425 47.774", "Ni -9.992 -5.993 46.878", "Ni -3.708 -1.890 47.295", "Ni -7.546 -3.368 48.157", "Si -5.256 -3.448 47.947", "Si -7.769 -5.586 47.597", "Si -4.566 -5.883 47.070", "Si -2.070 -3.748 47.424", "Ni -2.148 -2.631 49.382", "Ni -6.016 -1.234 48.583", "Ni -3.585 -4.796 48.889", "Ni -7.429 -6.209 49.739", "Si -5.136 -6.325 49.672", "Si -3.794 -0.761 49.282", "Si -0.596 -1.090 48.730", "Si -9.651 -6.663 49.068", "Ni -9.743 -5.500 51.006", "Ni -5.883 -4.088 50.078", "Ni -11.156 -7.694 50.548", "Ni -3.463 -1.415 51.402", "Si -1.179 -1.526 51.226", "Si -3.678 -3.651 50.865", "Si -8.166 -3.949 50.406", "Si -5.636 -1.890 50.810", "Ni -5.782 -0.709 52.641", "Ni -5.796 -6.973 51.775", "Ni -7.215 -2.888 52.171", "Ni -3.351 -4.323 53.036", "Si -8.767 -4.435 52.861", "Si -3.566 -6.560 52.499", "Si -8.080 -6.862 51.951", "Si -5.581 -4.737 52.312"], "doped": ["Si -7.377 -7.694 7.988", "Si -7.724 -5.769 9.274", "Si -1.947 -1.914 10.633", "Si -5.761 -7.689 11.993", "Si -7.687 -3.839 13.353", "Si -7.690 -1.915 14.714", "Si -5.766 -5.764 16.075", "Si -5.767 -3.840 17.436", "Si -11.227 -7.695 7.988", "Si -3.875 -5.770 9.273", "Si -5.797 -1.914 10.634", "Si -9.611 -7.689 11.993", "Si -3.837 -3.839 13.353", "Si -3.841 -1.915 14.714", "Si -9.616 -5.764 16.075", "Si -9.617 -3.840 17.436", "Si -3.527 -3.844 7.989", "Si -3.876 -1.919 9.274", "Si -9.646 -5.764 10.633", "Si -9.611 -3.840 11.992", "Si -7.687 -7.689 13.354", "Si -7.691 -5.764 14.714", "Si -1.916 -1.915 16.075", "Si -5.767 -7.689 17.436", "Si -7.377 -3.844 7.989", "Si -7.725 -1.919 9.274", "Si -5.795 -5.764 10.633", "Si -5.761 -3.840 11.993", "Si -11.536 -7.689 13.353", "Si -3.841 -5.764 14.714", "Si -5.766 -1.915 16.076", "Si -9.617 -7.689 17.436", "H -5.904 -7.695 7.784", "H -7.946 -7.692 6.616", "H -9.753 -7.694 7.786", "H -4.094 -7.695 6.615", "H -4.093 -3.845 6.616", "H -2.054 -3.844 7.789", "H -5.904 -3.844 7.785", "H -7.947 -3.843 6.617", "Si -11.543 -7.689 18.797", "Si -3.845 -5.765 20.159", "Si -5.769 -1.914 21.519", "Si -9.621 -7.691 22.883", "Si -3.847 -3.838 24.244", "Si -3.846 -1.913 25.608", "Si -9.621 -5.767 26.949", "Si -9.626 -3.858 28.324", "Si -7.716 -7.696 29.683", "Si -7.693 -7.689 18.797", "Si -7.694 -5.765 20.160", "Si -1.920 -1.916 21.518", "Si -5.771 -7.691 22.878", "Si -7.697 -3.838 24.240", "Si -7.703 -1.918 25.607", "Si -5.774 -5.763 26.966", "Si -5.770 -3.836 28.326", "Si -11.542 -7.664 29.686", "Si -7.693 -3.840 18.798", "Si -7.694 -1.915 20.157", "Si -5.769 -5.764 21.521", "Si -5.771 -3.837 22.880", "Si -11.549 -7.693 24.243", "Si -3.851 -5.766 25.599", "Si -5.776 -1.914 26.963", "Si -9.628 -7.683 28.313", "Si -3.847 -3.854 29.695", "Si -3.843 -3.840 18.797", "Si -3.845 -1.915 20.157", "Si -9.620 -5.766 21.521", "Si -9.622 -3.840 22.880", "Si -7.693 -7.691 24.241", "Si -7.693 -5.763 25.597", "Si -1.925 -1.917 26.978", "Si -5.778 -7.683 28.335", "Si -7.699 -3.848 29.678", "Si -7.705 -5.773 31.042", "Si -1.910 -1.866 32.397", "Si -1.942 -0.004 33.892", "B -7.727 -3.806 34.885", "Si -7.158 -2.160 36.101", "Si -3.864 -5.761 31.092", "Si -5.788 -1.977 32.360", "Si -5.757 -0.011 33.630", "Si -3.884 -3.565 34.951", "Si -3.843 -1.925 31.042", "Si -9.611 -5.695 32.418", "Si -1.761 -3.740 33.786", "Si -3.969 -0.318 35.146", "Si -8.113 -5.353 36.172", "Si -7.705 -1.903 31.009", "Si -5.812 -5.806 32.448", "Si -5.964 -3.891 33.789", "Si -11.429 -7.755 35.084", "Si -10.503 -6.206 36.656", "Ni -6.834 -5.380 38.067", "Ni -2.985 -3.997 37.079", "Ni -8.359 -7.356 37.325", "Ni -8.254 -1.377 38.256", "Si -5.945 -1.292 38.199", "Si -8.497 -3.605 37.848", "Si -5.191 -4.146 37.299", "Si -2.735 -1.691 37.578", "Ni -2.822 -0.618 39.539", "Ni -10.588 -6.932 38.799", "Ni -4.311 -2.769 39.069", "Ni -8.131 -4.225 40.018", "Si -5.812 -4.330 39.835", "Si -8.351 -6.477 39.450", "Si -5.144 -6.769 38.865", "Si -2.709 -4.655 39.258", "Ni -2.732 -3.522 41.217", "Ni -6.575 -2.083 40.330", "Ni -4.153 -5.730 40.780", "Ni -7.988 -7.120 41.636", "Si -5.715 -7.260 41.425", "Si -4.340 -1.657 41.045", "Si -1.168 -1.983 40.501", "Si -10.188 -7.562 40.954", "Ni -6.465 -4.986 41.996", "Ni -7.888 -0.910 42.384", "Si -8.761 -4.881 42.179", "Si -6.255 -2.746 42.518", "Ni -4.666 -2.060 36.493", "Ni -10.313 -6.427 42.892", "Ni -4.033 -2.340 43.234", "Si -1.751 -2.443 43.055", "Si -4.238 -4.582 42.717", "Ni -6.345 -1.621 44.486", "Ni -2.510 -0.199 43.627", "Ni -7.779 -3.795 44.010", "Ni -3.918 -5.236 44.889", "Si -9.331 -5.335 44.718", "Si -4.136 -7.483 44.362", "Si -4.788 -0.085 43.813", "Si -6.143 -5.662 44.160", "Ni -6.229 -4.532 46.113", "Ni -2.399 -3.082 45.246", "Ni -7.665 -6.714 45.654", "Ni -7.656 -0.448 46.542", "Si -5.382 -0.553 46.368", "Si -7.861 -2.683 45.983", "Si -4.677 -2.975 45.432", "Si -2.181 -0.856 45.812", "Ni -6.099 -7.427 47.774", "Ni -9.982 -5.999 46.883", "Ni -3.706 -1.894 47.294", "Ni -7.541 -3.369 48.153", "Si -5.251 -3.449 47.947", "Si -7.760 -5.588 47.600", "Si -4.559 -5.888 47.075", "Si -2.065 -3.749 47.421", "Ni -2.144 -2.632 49.381", "Ni -6.011 -1.235 48.577", "Ni -3.582 -4.795 48.889", "Ni -7.423 -6.211 49.742", "Si -5.132 -6.326 49.672", "Si -3.790 -0.763 49.281", "Si -0.591 -1.091 48.731", "Si -9.645 -6.666 49.072", "Ni -9.743 -5.500 51.006", "Ni -5.882 -4.089 50.078", "Ni -11.153 -7.696 50.549", "Ni -3.463 -1.415 51.402", "Si -1.179 -1.526 51.226", "Si -3.678 -3.651 50.865", "Si -8.164 -3.949 50.405", "Si -5.636 -1.890 50.810", "Ni -5.782 -0.709 52.641", "Ni -5.796 -6.973 51.775", "Ni -7.215 -2.888 52.171", "Ni -3.351 -4.323 53.036", "Si -8.767 -4.435 52.861", "Si -3.566 -6.560 52.499", "Si -8.080 -6.862 51.951", "Si -5.581 -4.737 52.312"]}, "notes_on_the_results": {"warnings": ["In r²SCAN the Fermi level of the doped cell lies at or past a band edge of Si. Carriers then limit the shift, which depends on the method's gap and the slab's thickness."]}, "run_times": ["r²SCAN relaxation in our DFT code, 39 runs (176 to 177 atoms): 197 to 540 s each on 16 vCPUs (AMD EPYC, Intel Xeon).", "search of the dopant's sites with the learned potential PET-MAD (176 atoms): 626 s on 16 vCPUs (Intel Xeon).", "r²SCAN single point in our DFT code, 26 runs (2 to 176 atoms): 3 to 886 s each on 16 vCPUs (AMD EPYC, Intel Xeon).", "HSE06 single point in our DFT code, 5 runs (176 atoms): 447 to 1,401 s each on 60 vCPUs (AMD EPYC).", "HSE06 single point in our DFT code, 5 runs (176 atoms): 448 to 503 s each on 32 vCPUs (AMD EPYC).", "run in our DFT code that needed a larger machine, 4 runs (528 atoms): 556 to 1,223 s each on 32 vCPUs (AMD EPYC).", "r²SCAN relaxation in our DFT code, 4 runs (528 atoms): 808 to 1,511 s each on 60 vCPUs (AMD EPYC, Intel Xeon).", "r²SCAN single point in our DFT code, 4 runs (528 atoms): 433 to 1,328 s each on 60 vCPUs (AMD EPYC, Intel Xeon).", "r²SCAN band edges of a bulk crystal in our DFT code, 2 runs (2 atoms): 5 s each on 16 vCPUs (AMD EPYC).", "HSE06 band edges of a bulk crystal in our DFT code (2 atoms): 7 s on 16 vCPUs (AMD EPYC)."]}